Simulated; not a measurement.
{"what": "The passage of one Li atom through monolayer 1H-NbS₂ with no defect.", "series": ["Metals through monolayer 1H-NbS₂ with no defect (the metal changes)", "Li through openings in monolayer 1H-NbS₂ (the opening changes)", "Li through sheets with no defect (the sheet changes)"], "method": "Plane-wave PAW DFT in our DFT code, with a smooth cutoff about 330 eV, Gaussian smearing of 0.1 eV, a dipole correction and a search for lower electronic states at each minimum and top. Structures, and every value that names no other method, are from rev-vdW-DF2 on a shifted 2×2 k-mesh, at its own lattice constant. The values of r²SCAN+rVV10, RPBE are single points at those structures, and not their own minima or saddles. RPBE has no dispersion. In our tests r²SCAN+rVV10 made cells of this sheet magnetic with no guest, which is probably false and makes that method's values noisy. Each value under energies includes the change that rev-vdW-DF2 gave on a shifted 4×4 k-mesh. The periodic cell is neutral, with one guest, and the sheet free-standing, with no substrate, metal film or field. Energies are static, with no zero-point or thermal terms, and with collinear spin and no spin–orbit coupling.", "search": "The learned potential PET-MAD-S 1.6 proposed the structures: it dropped the atom on up to ten spots of each face (or of one, where they're alike) and put it at 16 random places in the sheet, all within 2.5 Å of the cell's middle, and relaxed 10 ways through, of which 2 had their minima relaxed in DFT. The minima and tops given here were then relaxed in rev-vdW-DF2, with every atom free and the cell fixed, the tops by a climbing elastic band. The atom was also dropped on any of the usual sites that those lacked in rev-vdW-DF2 itself. The path is the lowest over all those hops, which may be joined through copies by symmetry. Hops that looked far lower than the highest weren't climbed. No path was tried on which the atom stays behind in place of one of the sheet's, so a lower route may exist. The landings and the path were chosen on the coarser k-mesh. In choosing the deepest minimum, one more within 0.15 eV of the lowest was also compared on the finer one.", "lab_check": "The barriers are unchecked, as we found no measured one for a metal's passage through a known opening. Against related measurements, mostly on supported sheets or bulk crystals, r²SCAN+rVV10 missed two of our marks. Taking a top under the free atom's energy plus 0.3 eV as passable, it gave 4 of 5 reported outcomes (3 of them inferred with DFT's help), but not the only one that was blocked, Au at bilayer silica. For K on graphene it gave a binding 46% (0.46 eV) stronger, and a height just over 7% lower, than those on graphite, against marks of 25% and 7%. It met our marks on 6 bond lengths in graphene's holes (1.2% off on average; 4 are EXAFS fits of N-doped carbon powders) and on adatoms' sites and magnetism (5 of 6 right, but not Co's site).", "known_errors": "The search can miss a lower path or minimum. A second one, with other random starts and twice the effort, moved 5 of 58 random cases' barriers by over 0.1 eV: one down by 0.4 eV (53%), and four up by 8 to 14%. Another learned potential led DFT to a barrier over 0.1 eV lower in 2 of 27 (by 4 to 5%), and to such a deeper minimum in 1 of 28 (by 7% of its binding). Cells about twice as large moved 10 barriers by 0.05 eV on average (1.5% of their mean, but 45% of the smallest), and their binding energies by up to 7%, though the cases that depend most on the k-mesh weren't among them. In 4 cases VASP, on the same structures, differed by up to 0.02 eV in the barrier (at most 8%) and up to 0.13 eV in the binding energy (29% of that one).", "definitions": "A minimum counts if the guest has pulled none of the sheet's atoms from its place, or else only where no other was found. A landing is the lowest such one that an atom dropped from that side relaxed into, which can lie within the sheet, or at which the proposed paths stopped at over 2.1 Å from the middle on that side, if the way from there has the same top. A barrier is the path's top over that landing, so it leaves out the energy to get away again afterwards. The binding energy is the free atom's and the empty sheet's, less that of the deepest minimum that counts, which needn't lie on the path. A height is over the sheet's middle plane, as that lies about the atom. The solid metal is bcc Li.", "empty_sheet": {"cell": "Nb16S32", "unstrained_lattice_constant_A": 3.332, "faces_are_alike": true, "widest_straight_channel_radius_to_the_nuclei_A": 1.91, "cell_moment_muB": {"rev-vdW-DF2": 0.0, "r²SCAN+rVV10": 0.0, "RPBE": 0.03}, "work_function_of_the_upper_face_eV": 6.26}, "free_atom_moment_muB": {"rev-vdW-DF2": 1.0, "r²SCAN+rVV10": 1.0, "RPBE": 1.0}, "energies": {"barrier_from_above_eV": {"rev-vdW-DF2": 4.21, "r²SCAN+rVV10": 4.65, "RPBE": 4.26}, "binding_energy_eV": {"rev-vdW-DF2": 3.76, "r²SCAN+rVV10": 3.67, "RPBE": 3.43}, "top_over_the_free_atom_eV": {"rev-vdW-DF2": 0.46, "r²SCAN+rVV10": 0.98, "RPBE": 0.83}, "deepest_minimum_over_the_solid_metal_eV": {"rev-vdW-DF2": -2.2}, "top_over_the_solid_metal_eV": {"rev-vdW-DF2": 2.02}}, "agreement": {"barrier_from_above": "The 3 functionals span 0.44 eV (10% of rev-vdW-DF2's value), and agree on the sign.", "binding_energy": "The 3 functionals span 0.33 eV (9% of rev-vdW-DF2's value), and agree on the sign.", "top_over_the_free_atom": "The 3 functionals span 0.52 eV (113% of rev-vdW-DF2's value), and agree on the sign."}, "rates": {"about": "log₁₀ of the passages a second of an atom at the upper landing, by Arrhenius's law with an assumed, and not calculated, attempt frequency of 10¹³ per second. It leaves out getting away on the far side, and the atom's leaving by easier ways.", "at_100_C": {"rev-vdW-DF2": -43.9, "r²SCAN+rVV10": -49.8, "RPBE": -44.5, "spread_in_decades": 5.9}, "at_400_C": {"rev-vdW-DF2": -18.5, "r²SCAN+rVV10": -21.8, "RPBE": -18.9, "spread_in_decades": 3.3}}, "landing_from_above": {"height_A": 3.03, "nearest_neighbours_A": {"S": [2.41, 2.41, 2.42], "Nb": [3.06]}, "guest_hirshfeld_moment_muB": 0.0, "guest_bader_charge_e": 0.9, "largest_move_of_a_sheet_atom_A": 0.05, "cell_moment_muB": {"rev-vdW-DF2": 0.0, "r²SCAN+rVV10": 0.39, "RPBE": 0.1}, "work_function_of_the_upper_face_eV": 5.56}, "top_of_the_path": {"height_A": 0.0, "nearest_neighbours_A": {"Nb": [2.24, 2.24, 2.24], "S": [2.42, 2.42, 2.42, 2.42, 2.42, 2.43]}, "guest_hirshfeld_moment_muB": 0.0, "guest_bader_charge_e": 0.79, "largest_move_of_a_sheet_atom_A": 0.34, "cell_moment_muB": {"rev-vdW-DF2": 0.0, "r²SCAN+rVV10": 0.2, "RPBE": 0.0}, "work_function_of_the_upper_face_eV": 6.21, "energy_of_bending_the_sheet_alone_eV": 1.38}, "path": {"about": "From above to below, in rev-vdW-DF2, without the finer mesh. Energies count from the landing from above, and the images' include the smearing's entropy.", "steps": [{"minimum_eV": 0.0, "height_A": 3.03, "nearest_neighbours_A": {"S": [2.41, 2.41, 2.42], "Nb": [3.06]}}, {"hop": "not climbed, as it looked far lower than the highest"}, {"minimum_eV": 0.06, "height_A": 2.95, "nearest_neighbours_A": {"S": [2.38, 2.38, 2.39]}}, {"hop": "climbed", "top_eV": 4.24, "images_height_A": [2.95, 2.24, 1.5, 0.78, 0.0, -0.77, -1.49, -2.24, -2.95], "images_eV": [0.06, 0.56, 2.02, 3.67, 4.25, 3.68, 2.03, 0.57, 0.06], "images_cell_moment_muB": [0, 0, 0, 0, 0, 0, 0, 0, 0]}, {"minimum_eV": 0.06, "height_A": -2.95, "nearest_neighbours_A": {"S": [2.38, 2.38, 2.39]}}, {"hop": "not climbed, as it looked far lower than the highest"}, {"minimum_eV": 0.0, "height_A": -3.03, "nearest_neighbours_A": {"S": [2.41, 2.41, 2.42], "Nb": [3.06]}}], "higher_paths_tops_eV": [4.46]}, "structures": {"about": "Cartesian positions in Å, from rev-vdW-DF2, of the guest and of 24 of the sheet's atoms about its way.", "cell": [[13.329, 0.0, 0.0], [-6.664, 11.543, 0.0], [0.0, 0.0, 17.0]], "empty": ["Nb 0.02 1.92 0.00", "S 1.66 0.96 1.58", "S 1.66 0.96 -1.58", "S -0.01 3.85 1.56", "S -0.01 3.85 -1.56", "Nb 1.66 -0.95 0.00", "S 3.32 -1.92 1.56", "S 3.32 -1.92 -1.56", "Nb 3.31 1.93 0.00", "S 4.99 0.97 1.55", "S 4.99 0.97 -1.55", "Nb 1.68 4.79 0.00", "Nb -3.31 -3.85 0.00", "S -3.34 -1.92 1.56", "S -3.34 -1.92 -1.56", "Nb -3.35 1.93 0.00", "S -1.67 0.96 1.55", "S -1.67 0.96 -1.55", "Nb -0.02 -3.84 0.00", "S 1.66 -4.81 1.55", "S 1.66 -4.81 -1.55", "Nb -1.66 -0.98 0.00", "S 0.00 -1.92 1.57", "S 0.00 -1.92 -1.57"], "landing_from_above": ["Li -1.67 -0.96 3.00", "Nb 0.04 1.92 -0.01", "S 1.66 0.96 1.59", "S 1.67 0.97 -1.58", "S -0.01 3.85 1.56", "S -0.01 3.85 -1.56", "Nb 1.68 -0.93 -0.01", "S 3.32 -1.92 1.55", "S 3.33 -1.93 -1.55", "Nb 3.31 1.92 0.01", "S 4.99 0.97 1.56", "S 4.99 0.97 -1.54", "Nb 1.67 4.80 0.00", "Nb -3.31 -3.88 -0.01", "S -3.34 -1.92 1.55", "S -3.36 -1.93 -1.55", "Nb -3.38 1.93 -0.01", "S -1.67 0.97 1.55", "S -1.67 0.99 -1.55", "Nb -0.02 -3.88 -0.01", "S 1.66 -4.80 1.55", "S 1.67 -4.81 -1.55", "Nb -1.66 -0.97 -0.05", "S 0.00 -1.93 1.56", "S 0.02 -1.93 -1.56"], "top_of_the_path": ["Li 0.00 0.00 0.00", "Nb 0.00 2.24 0.00", "S 1.63 0.95 1.51", "S 1.63 0.95 -1.51", "S -0.01 3.96 1.64", "S -0.01 3.96 -1.64", "Nb 1.94 -1.12 0.00", "S 3.43 -1.98 1.64", "S 3.43 -1.98 -1.64", "Nb 3.38 1.93 0.00", "S 5.01 0.95 1.55", "S 5.01 0.95 -1.55", "Nb 1.67 4.84 0.00", "Nb -3.36 -3.86 0.00", "S -3.44 -1.97 1.64", "S -3.44 -1.97 -1.64", "Nb -3.38 1.95 0.00", "S -1.64 0.95 1.51", "S -1.64 0.95 -1.51", "Nb 0.01 -3.89 0.00", "S 1.68 -4.81 1.55", "S 1.68 -4.81 -1.55", "Nb -1.94 -1.12 0.00", "S 0.00 -1.89 1.51", "S 0.00 -1.89 -1.51"]}, "run_times": ["relaxation with rev-vdW-DF2 in our DFT code (3 atoms): 11 s on 8 vCPUs (AMD EPYC).", "starting structures, relaxed by the learned potential PET-MAD-S 1.6 (48 atoms): 43 s on 4 vCPUs (AMD EPYC).", "rev-vdW-DF2 relaxations in our DFT code, with searches for lower electronic states, 6 runs (48 to 49 atoms): 61 to 166 s each on 16 vCPUs (AMD EPYC).", "a search for resting places and paths, by the learned potential PET-MAD-S 1.6 (49 atoms): 410 s on 8 vCPUs (Intel Xeon).", "rev-vdW-DF2 climbing elastic band in our DFT code, with a search for lower electronic states at its top, 2 runs (49 atoms): 195 to 316 s each on 16 vCPUs (AMD EPYC).", "single points in our DFT code, with searches for lower electronic states, by rev-vdW-DF2, r²SCAN+rVV10, RPBE, 5 runs (1 to 49 atoms): 37 to 1,678 s each on 16 vCPUs (AMD EPYC, Intel Xeon 6975P-C).", "single points in our DFT code, with searches for lower electronic states, by rev-vdW-DF2 (48 atoms): 74 s on 16 vCPUs (AMD EPYC).", "rev-vdW-DF2 relaxation of the solid metal in our DFT code (1 atoms): 13 s on 8 vCPUs (Intel Xeon)."]}